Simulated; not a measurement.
{"material": "amorphous SiO₂/largely crystalline HfO₂ with an oxide layer of 75% Tm and 25% C", "family": "dipole layers between amorphous silica and largely crystalline hafnia", "design": {"dopant": "Tm", "codopant": "C", "share": 25}, "added_cations_1e14_per_cm2": {"C": 1.81, "Tm": 5.44}, "method": "Learned potentials made this structure. NEP89 quenched the two films, and PET-MAD relaxed them, and then, with every mass set to 25 u, melted the middle of the stack at 5000 K, held it at 3200 K for 4.5 ps, cooled it to 1400 K in 9 ps and then to 100 K, and relaxed it. r²SCAN in our DFT code at 500 eV (PAW, Γ point, dipole correction) then relaxed it for up to 12 steps, towards 0.12 eV/Å. Atoms tagged 0 stayed where the potentials put them, and those tagged 2 moved as one body. The undoped stacks' and crystalline oxides' values were calculated beforehand in our DFT code, with the same PAW files. A threshold shift is the vacuum step of a blank, which is the same stack with a layer of HfO₂, less this stack's. The learned potential is poor for open 4f shells, so it melted Lu in place of Tm, and only the DFT relaxation tells the two apart. There Tm is trivalent, with its 4f electrons held in the core, so their levels are left out of the gap. In trials with C alone, no chain of bonds joined the silica to the hafnia in 12 of 16 cells. The shift of such a cell is that of two separate faces with the oxide between them, and not of a bonded gate stack. About half of the carbon was free CO₂.", "check_against_measurements": "This method missed its check: for six elements, differences between mean shifts were 0.32 V off, where 0.25 was allowed and predicting no change gives 0.44. That supports a large change's direction, and not its size. The other quantities are unchecked. No measured shift was compared for C. No measured shift was compared for Tm.", "limits": "There is no silicon channel, gate metal or fixed charge, and the layer was put at the interface by hand. The potentials have no explicit long-range electrostatics. PET-MAD's energies favour large dipoles more than r²SCAN's do, so it probably exaggerates differences between layers. The slab's free faces can set its gap. The melt's height is fixed by an assumed volume for each oxide, which the added thickness mostly repeats.", "note": "This is one small glass. Its step scatters from glass to glass by 0.6 to 1.2 V, depending on the layer, so only the mean of many is a prediction. A state's shares are as our DFT code divides it among the atoms, and another division would give other shares.", "caution": "Some of these results are doubtful; see the notes after them.", "zero_of_the_shifts": "The blank only adds HfO₂ to HfO₂, which should shift nothing, yet its vacuum step lies 0.26 ± 0.05 V from that of the stack with no layer, for an unknown cause. So the zero of these shifts is unsure by about that much, and those from the blank were mostly more negative than the measured ones.", "threshold_shift_of_all_cells_V": {"mean": -0.318, "standard_error": 0.092, "cells": 124, "mean_from_the_stack_with_no_layer": -0.047}, "r2SCAN": {"vacuum_step_hafnia_less_silica_eV": -0.691, "slab_gap_eV": 3.047, "highest_filled_state_shares": {"O": 0.95, "Si": 0.03, "Hf": 0.0, "C": 0.0, "Tm": 0.01}, "lowest_empty_state_shares": {"O": 0.5, "Si": 0.5, "Hf": 0.0, "C": 0.0, "Tm": 0.0}, "threshold_shift_V": -0.077, "largest_force_left_eV_per_angstrom": 1.356, "dopants": {"C": {"effective_coordination_number": 2.93, "oxygen_bond_angstrom": 1.3, "share_of_its_oxygens_on_Si": 0.0, "share_of_its_oxygens_on_Hf": 0.5}, "Tm": {"effective_coordination_number": 5.35, "oxygen_bond_angstrom": 2.239, "share_of_its_oxygens_on_Si": 0.53, "share_of_its_oxygens_on_Hf": 0.4}}, "Si_O_Si_bridges": 41, "oxygens_on_one_Si": 13, "O_O_bonds": 0}, "structure_from_the_learned_potentials": {"cell_angstrom": [10.5, 10.5, 29.0], "elements": "O Si Si O O Si Si O O Si O O O O O O Si Si O O O O O Si O O O O O Si O O Si Si Si O O O O O Si O Si O O Si O Si O O O O O O Si Si Si O Si O Si O O O O O Si Si Si O O O O O Hf O O O O O Hf O Hf O Hf O O O O Hf O O O O O Hf O Hf Hf O Hf O O Hf Hf O O O O Hf O O Hf O O Hf Hf O Hf Hf O Hf Hf O O O Hf O O O O Hf O Hf O O Hf Hf O O O O O O C O O O O Tm O Tm O O Tm O O O Tm Tm O O C Tm O", "tags": "100010010110110111110011000011111010011100101100100110011100101100100111222212212121221211222221122221211212112212211212111111212112211222111111111111111111111111111", "positions_angstrom": [[2.752, 4.515, 9.858], [0.858, 0.258, 6.439], [0.683, 7.931, 6.091], [0.767, 7.976, 7.721], [6.147, 2.39, 12.266], [5.648, 7.048, 6.345], [1.409, 3.101, 6.504], [5.97, 5.33, 12.145], [6.904, 7.275, 5.293], [2.061, 4.725, 14.115], [0.268, 0.826, 11.899], [8.52, 2.298, 7.966], [4.012, 1.109, 11.295], [6.258, 10.277, 11.724], [2.857, 6.079, 7.811], [8.354, 4.101, 14.45], [2.882, 7.217, 12.253], [5.625, 1.256, 11.288], [10.068, 7.187, 10.404], [10.316, 2.847, 15.438], [10.346, 3.455, 6.246], [1.143, 9.414, 5.557], [2.622, 5.826, 13.073], [9.88, 8.558, 11.228], [4.306, 6.373, 5.69], [8.108, 4.556, 6.745], [7.948, 8.412, 7.378], [8.141, 2.042, 5.493], [8.607, 9.418, 10.707], [7.587, 2.512, 9.313], [0.965, 8.507, 15.443], [2.444, 7.013, 10.611], [5.542, 6.613, 11.356], [8.178, 8.204, 5.757], [6.996, 9.193, 10.815], [1.36, 10.481, 7.962], [1.685, 6.778, 5.563], [0.955, 2.802, 10.648], [6.346, 9.364, 9.344], [4.455, 7.495, 12.184], [8.206, 0.493, 6.047], [6.148, 6.028, 7.494], [10.104, 2.181, 11.409], [6.993, 0.261, 7.142], [2.269, 8.487, 13.083], [9.922, 3.786, 14.18], [1.627, 2.932, 8.091], [8.802, 3.104, 6.57], [0.662, 9.335, 10.328], [5.395, 8.51, 7.075], [6.852, 3.969, 8.996], [8.726, 2.36, 10.527], [4.791, 6.272, 9.886], [9.749, 0.4, 6.561], [2.838, 5.842, 6.217], [1.357, 3.806, 9.448], [9.466, 5.747, 10.018], [8.786, 5.015, 11.218], [6.639, 9.308, 7.81], [1.596, 1.596, 5.871], [2.255, 9.156, 14.631], [2.412, 4.269, 5.931], [6.8, 7.638, 11.197], [6.362, 1.576, 9.782], [9.667, 7.594, 5.568], [8.064, 9.692, 5.052], [3.239, 6.018, 9.49], [0.899, 9.18, 8.812], [7.376, 5.182, 8.062], [8.422, 6.103, 8.825], [9.844, 3.121, 12.707], [0.176, 4.891, 9.266], [4.604, 6.634, 22.137], [4.274, 8.383, 23.948], [3.125, 10.133, 23.522], [7.082, 4.884, 23.901], [4.786, 6.558, 18.61], [9.527, 8.386, 23.945], [7.125, 10.137, 21.942], [3.866, 9.956, 18.21], [0.461, 1.384, 22.415], [0.976, 8.14, 19.778], [5.718, 4.883, 22.423], [9.259, 8.42, 16.704], [3.128, 3.133, 23.519], [1.83, 4.889, 23.898], [3.482, 2.373, 17.046], [7.131, 6.628, 21.94], [7.012, 0.894, 15.418], [9.945, 1.078, 18.736], [4.601, 3.134, 22.129], [4.6, 10.136, 22.137], [9.852, 6.637, 22.132], [1.829, 1.384, 23.888], [9.526, 4.889, 23.948], [2.326, 10.029, 19.769], [8.409, 1.537, 20.016], [8.381, 6.634, 23.525], [5.716, 1.386, 22.426], [9.524, 1.379, 23.943], [8.38, 3.135, 23.53], [7.986, 9.561, 14.738], [1.876, 3.138, 21.935], [1.882, 3.128, 19.801], [4.625, 1.361, 18.343], [7.131, 3.134, 21.944], [3.46, 8.447, 20.358], [9.852, 3.138, 22.14], [3.172, 1.489, 19.749], [9.851, 4.941, 18.672], [9.846, 10.134, 22.127], [7.085, 8.383, 23.894], [6.57, 6.684, 19.645], [1.876, 10.131, 21.934], [1.88, 6.633, 21.935], [6.998, 3.087, 19.745], [2.645, 6.82, 19.749], [4.27, 1.388, 23.947], [4.448, 8.195, 17.181], [3.128, 6.633, 23.523], [9.928, 8.34, 12.782], [7.17, 10.305, 19.869], [0.567, 8.192, 17.583], [8.36, 6.166, 19.124], [0.542, 4.797, 20.287], [0.747, 1.264, 20.349], [0.467, 4.888, 22.42], [5.619, 3.18, 18.286], [1.833, 8.386, 23.892], [6.244, 8.521, 20.329], [6.508, 0.548, 18.059], [8.379, 10.133, 23.524], [7.082, 1.388, 23.902], [7.8, 9.832, 16.888], [2.546, 7.495, 17.802], [4.272, 4.879, 23.942], [0.465, 8.387, 22.417], [5.714, 8.385, 22.423], [0.989, 10.221, 18.175], [5.817, 1.416, 20.297], [2.976, 4.687, 19.154], [6.104, 4.847, 20.347], [8.776, 9.759, 18.858], [0.52, 2.946, 18.323], [6.402, 5.954, 15.802], [8.363, 3.566, 18.238], [7.391, 6.565, 15.312], [6.426, 4.713, 16.22], [2.676, 4.547, 15.608], [9.304, 7.77, 14.688], [2.153, 0.322, 14.413], [1.892, 2.234, 15.682], [0.199, 6.197, 17.504], [9.069, 1.047, 16.948], [7.447, 3.96, 12.443], [3.594, 8.827, 15.479], [8.272, 0.98, 13.552], [2.145, 3.121, 13.632], [8.029, 2.811, 16.21], [4.256, 4.626, 17.287], [0.422, 5.086, 14.177], [5.215, 6.504, 15.958], [7.768, 0.365, 14.452], [2.281, 1.317, 12.406], [6.41, 8.504, 17.502]]}, "structure_after_r2SCAN": {"cell_angstrom": [10.5, 10.5, 29.0], "elements": "O Si Si O O Si Si O O Si O O O O O O Si Si O O O O O Si O O O O O Si O O Si Si Si O O O O O Si O Si O O Si O Si O O O O O O Si Si Si O Si O Si O O O O O Si Si Si O O O O O Hf O O O O O Hf O Hf O Hf O O O O Hf O O O O O Hf O Hf Hf O Hf O O Hf Hf O O O O Hf O O Hf O O Hf Hf O Hf Hf O Hf Hf O O O Hf O O O O Hf O Hf O O Hf Hf O O O O O O C O O O O Tm O Tm O O Tm O O O Tm Tm O O C Tm O", "tags": "100010010110110111110011000011111010011100101100100110011100101100100111222212212121221211222221122221211212112212211212111111212112211222111111111111111111111111111", "positions_angstrom": [[2.675, 4.578, 9.885], [0.858, 0.258, 6.439], [0.683, 7.931, 6.091], [0.767, 7.976, 7.721], [5.96, 2.504, 12.004], [5.648, 7.048, 6.345], [1.409, 3.101, 6.504], [5.978, 5.356, 12.139], [6.904, 7.275, 5.293], [2.122, 4.855, 13.844], [0.138, 0.86, 11.944], [8.52, 2.298, 7.966], [3.93, 1.073, 11.044], [6.202, 10.331, 11.683], [2.857, 6.079, 7.811], [8.427, 4.361, 14.274], [2.896, 7.405, 12.03], [5.53, 1.259, 11.124], [10.09, 7.329, 10.163], [10.432, 2.945, 15.127], [10.346, 3.455, 6.246], [1.143, 9.414, 5.557], [2.569, 6.023, 12.832], [9.885, 8.604, 11.149], [4.306, 6.373, 5.69], [8.108, 4.556, 6.745], [7.948, 8.412, 7.378], [8.141, 2.042, 5.493], [8.581, 9.48, 10.762], [7.544, 2.497, 9.268], [1.093, 8.539, 15.078], [2.472, 7.178, 10.408], [5.557, 6.619, 11.313], [8.178, 8.204, 5.757], [6.974, 9.217, 10.825], [1.36, 10.481, 7.962], [1.685, 6.778, 5.563], [0.931, 2.699, 10.546], [6.339, 9.36, 9.339], [4.476, 7.575, 12.06], [8.206, 0.493, 6.047], [6.148, 6.028, 7.494], [10.047, 2.196, 11.363], [6.993, 0.261, 7.142], [2.292, 8.752, 12.714], [9.968, 3.925, 13.974], [1.627, 2.932, 8.091], [8.802, 3.104, 6.57], [0.632, 9.472, 10.313], [5.395, 8.51, 7.075], [6.852, 3.969, 8.996], [8.638, 2.434, 10.528], [4.798, 6.218, 9.861], [9.749, 0.4, 6.561], [2.838, 5.842, 6.217], [1.322, 3.814, 9.433], [9.464, 5.851, 9.985], [8.771, 5.296, 11.268], [6.639, 9.308, 7.81], [1.596, 1.596, 5.871], [2.308, 9.304, 14.3], [2.412, 4.269, 5.931], [6.81, 7.648, 11.146], [6.333, 1.514, 9.636], [9.667, 7.594, 5.568], [8.064, 9.692, 5.052], [3.243, 6.043, 9.448], [0.899, 9.18, 8.812], [7.376, 5.182, 8.062], [8.407, 6.123, 8.794], [9.888, 3.34, 12.487], [0.113, 4.871, 9.294], [4.816, 6.728, 21.474], [4.486, 8.478, 23.285], [3.337, 10.228, 22.859], [7.295, 4.978, 23.239], [4.738, 6.704, 18.092], [9.739, 8.481, 23.282], [7.338, 10.232, 21.28], [3.927, 10.107, 17.57], [0.674, 1.479, 21.753], [1.079, 8.334, 19.293], [5.93, 4.978, 21.761], [9.31, 8.474, 16.089], [3.34, 3.228, 22.857], [2.043, 4.984, 23.235], [3.686, 2.636, 16.844], [7.343, 6.722, 21.278], [6.682, 0.915, 15.109], [10.12, 1.299, 18.025], [4.814, 3.228, 21.466], [4.812, 10.231, 21.475], [10.065, 6.732, 21.47], [2.041, 1.479, 23.225], [9.738, 4.984, 23.286], [2.448, 10.158, 19.152], [8.653, 1.591, 19.398], [8.594, 6.729, 22.862], [5.928, 1.481, 21.764], [9.736, 1.474, 23.281], [8.592, 3.23, 22.868], [8.034, 9.952, 14.138], [2.088, 3.232, 21.273], [2.189, 3.17, 19.138], [4.894, 1.369, 17.878], [7.344, 3.229, 21.281], [3.638, 8.606, 19.733], [10.064, 3.233, 21.477], [3.441, 1.526, 19.29], [10.074, 5.091, 17.98], [10.058, 10.229, 21.464], [7.297, 8.478, 23.231], [6.755, 6.883, 18.702], [2.088, 10.226, 21.272], [2.092, 6.728, 21.273], [7.304, 3.222, 19.114], [2.844, 6.942, 19.207], [4.483, 1.483, 23.285], [4.472, 8.309, 16.697], [3.34, 6.728, 22.86], [10.013, 8.162, 12.639], [7.536, 10.346, 19.286], [0.547, 8.407, 17.164], [8.643, 6.211, 18.579], [0.766, 4.856, 19.571], [0.925, 1.382, 19.674], [0.679, 4.983, 21.758], [6.262, 2.878, 17.37], [2.045, 8.481, 23.23], [6.494, 8.568, 19.679], [6.515, 0.124, 17.604], [8.592, 10.228, 22.861], [7.294, 1.483, 23.24], [7.844, 9.779, 16.265], [2.559, 7.684, 17.296], [4.485, 4.974, 23.28], [0.678, 8.482, 21.754], [5.926, 8.48, 21.761], [1.154, 10.419, 17.486], [6.093, 1.565, 19.638], [3.23, 4.804, 18.666], [6.302, 4.931, 19.522], [9.098, 9.761, 18.245], [0.952, 2.903, 17.553], [6.511, 6.27, 15.448], [8.822, 3.51, 17.707], [7.434, 6.836, 14.817], [6.698, 5.232, 16.256], [2.778, 4.711, 15.316], [9.745, 7.206, 14.461], [2.177, 0.468, 14.249], [1.967, 2.372, 15.543], [0.21, 6.381, 16.67], [8.954, 1.047, 16.39], [7.461, 3.928, 12.282], [3.716, 8.93, 14.989], [8.075, 1.68, 13.523], [2.166, 3.275, 13.367], [7.88, 2.81, 15.813], [4.423, 4.796, 16.809], [0.457, 5.258, 13.957], [5.239, 6.642, 15.376], [7.597, 0.679, 14.143], [2.232, 1.366, 12.217], [6.604, 8.146, 17.039]]}, "notes_on_the_results": {"known_limit": "Where our DFT code holds a lanthanide's 4f shell in the core, it uses pslibrary's PAW files with an added f projector. That projector was set by agreement with VASP, so a repeat in VASP isn't wholly independent. "}, "run_times": ["melt and quench of 2 cells with the learned potential PET-MAD, 64 runs (165 atoms): 2,733 to 6,020 s each on 4 vCPUs (AMD EPYC).", "r²SCAN relaxation in our DFT code, 126 runs (165 atoms): 150 to 1,183 s each on 16 vCPUs (AMD EPYC, Intel Xeon).", "HSE06 single point in our DFT code, 4 runs (165 atoms): 540 to 1,807 s each on 16 vCPUs (AMD EPYC, Intel Xeon)."]}